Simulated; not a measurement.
{"series": "The resistivity of foreign atoms between the sites of CoAl", "what_changes": "the foreign element", "about": "These values are gathered from the members' own records, and the series may have further members that aren't given here. A pair of members is compared in the methods that have both. The methods disagree on it if two put it in opposite orders, each by more than any stated margin, and it's otherwise too close to tell if one is within that margin. Signs are counted likewise. A percentage is null where the mean size is within the margin. Agreement between methods doesn't show that they're right.", "quantities": [{"quantity": "the added resistivity in the dilute limit, in µΩ·cm per at.%, as a mean over directions", "methods_and_checks": ["The cold residual resistivity of a lone relaxed defect, by plane-wave PAW DFT, with no spin–orbit coupling. This method passed its lab check on elemental metals. The main method differed from the measured residual resistivities of 67 solutes and vacancies, in 12 elemental metals, by 30% on average, where our limit for passing is 35%. The 6 vacancies were off by a factor of 1.6 on average (5 too high), and the 12 solutes in cobalt by a factor of 1.6 on average (11 too low). The worst was a magnetic solute, too low by a factor of 4.9 in r²SCAN, but within a quarter in three other functionals. The main method differed from 6 less certain values, among them Ru's only two, by a factor of 2.3 on average. We found no measurement for Rh, Ir or a compound."], "members": [{"member": "C"}, {"member": "O"}, {"member": "F"}, {"member": "Cl"}]}]}